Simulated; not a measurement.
{"formula": "KCa(CO3)F", "space_group": "P-6m2", "property": "elastic stiffness", "method": {"name": "r²SCAN, from the stresses under strains of about 1% with the atoms relaxed, at 0 K", "program": "dft", "known_error": "In our tests of r²SCAN on semiconductors and insulators without moments, the bulk modulus was typically 6% from the measured one (167 crystals), and the shear modulus 4%, mostly too high (57)."}, "notes": ["The constants are the independent ones, in Voigt's notation, with x along a and y in the plane of a and b.", "The first three moduli are a polycrystal's, as Hill's means of Reuss's and Voigt's bounds, and they give the sound speeds and the Debye temperature. The hydrostatic bulk modulus is a single crystal's, in the limit of zero pressure. The minimum conductivity is Cahill's estimate of what vibrations alone would carry in the same solid fully disordered, at high temperature, and isn't the crystal's.", "An elastically stable crystal can still have unstable vibrations.", "The remaining notes are on the crystal's structure and ground state.", "The gap in r²SCAN is typically 20 to 30% too narrow, by our tests."], "values": {"bulk_modulus_GPa": 59.5, "shear_modulus_GPa": 31.3, "young_modulus_GPa": 79.9, "poisson_ratio": 0.28, "elastically_stable": true, "elastic_constants_GPa": {"C11": 110, "C12": 37.1, "C13": 29.5, "C33": 123, "C44": 22.1}, "density_g_per_cm3": 2.64, "hydrostatic_bulk_modulus_GPa": 59.5, "bulk_modulus_bounds_GPa": [59.5, 59.5], "shear_modulus_bounds_GPa": [29.9, 32.7], "universal_anisotropy_index": 0.45, "bulk_over_shear_modulus": 1.9, "young_moduli_along_x_y_z_GPa": [94.6, 94.6, 111], "linear_compressibilities_along_x_y_z_per_TPa": [5.7, 5.7, 5.4], "longitudinal_sound_speed_km_per_s": 6.2, "transverse_sound_speed_km_per_s": 3.45, "mean_sound_speed_km_per_s": 3.84, "debye_temperature_K": 471, "minimum_lattice_thermal_conductivity_W_per_m_K": 1.2}, "structure": {"cell": {"a": 5.079, "c": 4.457}, "sites": [["K", "1a", 0, 0, 0], ["Ca", "1d", "1/3", "2/3", 0.5], ["C", "1f", "2/3", "1/3", 0.5], ["O", "3k", 0.8127, 0.1873, 0.5], ["F", "1c", "1/3", "2/3", 0]], "relaxed_in": "r²SCAN", "starting_structure": "a measured one from the Crystallography Open Database"}, "ground_state": {"method": "r²SCAN", "program": "dft", "energy_above_hull_meV_per_atom": 0, "magnetic_order": "none"}, "run_times": {"this_property": ["r²SCAN relaxation in a fixed cell for the elastic constants, 3 runs (7 atoms, 252 k-points): from 7 s (1 step) to 9 s (3 steps) on 4 vCPUs (AMD EPYC), summing to 24 s.", "r²SCAN relaxation in a fixed cell for the elastic constants, 2 runs (7 atoms, 252 k-points, 5 steps): 11 s each on 16 vCPUs (AMD EPYC).", "Together these used 7.5 vCPU-minutes."]}}